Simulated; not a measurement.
{"formula": "La6In5Ge", "space_group": "Cmmm", "property": "optical response and colour of a metal", "method": {"name": "r²SCAN", "program": "dft", "known_error": "In our tests on 21 metals, its reflectance near 633 nm missed the measured one by 4 percentage points in the median, but by 19 to 28 in copper, TiN and AuAl₂, and in an earlier test by 38 in VN."}, "notes": ["The spectrum is that of independent particles, without local fields or spin–orbit coupling. The free electrons' damping isn't calculated, but taken as 0.1 eV. The transitions between bands are smeared by 0.1 eV, and their lifetimes, which would smooth peaks and dips, are left out.", "A reflectance is a flat surface's at normal incidence, and the colour is that of its mirror reflection in daylight. They and ε are means over polarisations. The film is free-standing and has that mean ε, and the sunlight is AM1.5G. The sphere is far smaller than the wavelength, and a value for a range is a mean over photon energy.", "r²SCAN misplaces the f levels of La, so the transitions from or to them are unreliable.", "The lowest plasmon is taken as the first energy at which ε₁ rises through zero with an ε₂ under 2, or under 5 if that zero is sharp. The strongest peak of energy loss can lie far higher. Over 8 eV ε₁ often grazes zero, so the plasmon can be many eV wide, and another zero could have counted. Its energy hasn't been tested against measurement."], "caution": "The crystal's structure or ground state is in some doubt; see the notes after the results.", "values": {"unscreened_plasma_energy_of_free_electrons_eV": 3.11, "least_unscreened_plasma_energy_over_polarisations_eV": 2.64, "polarisation_of_plasmon_and_onset": "along a", "lowest_plasmon_eV": 11.81, "interband_onset_eV": null, "reflectance_percent": {"450 nm": 56, "550 nm": 60, "633 nm": 58, "650 nm": 58}, "permittivity_at_633_nm": {"ε1": -2.1, "ε2": 25}, "interband_ε2": {"0.5 eV": 56, "0.75 eV": 52, "1 eV": 31, "1.25 eV": 24, "1.5 eV": 24, "2 eV": 24, "3 eV": 11, "5 eV": 7.7}, "plasmonic_quality_−ε1/ε2_at_633_nm": 0.08, "colour_CIELAB": {"L*": 82, "a*": -1, "b*": 3, "C*": 3}, "sunlight_absorbed_by_an_opaque_piece_percent": 41, "daylight_through_a_10_nm_film_percent": 22, "width_of_hyperbolic_range_eV": 0.0, "absorption_of_a_small_sphere_in_water_um2_per_um3": {"400 to 700 nm": 18, "700 to 1350 nm": 5.4}, "mean_interband_ε2_from_800_to_2500_nm": 36}, "structure": {"cell": {"a": 5.217, "b": 15.738, "c": 8.745}, "sites": [["La", "4k", 0, 0, 0.2661], ["La", "8n", 0, 0.3403, 0.2537], ["In", "2b", 0.5, 0, 0], ["In", "4i", 0, 0.1678, 0], ["In", "4j", 0, 0.1782, 0.5], ["Ge", "2c", 0.5, 0, 0.5]], "relaxed_in": "r²SCAN", "starting_structure": "a calculated one from the Alexandria database"}, "ground_state": {"method": "r²SCAN", "program": "dft", "energy_above_hull_meV_per_atom": 71, "magnetic_order": "none"}, "notes_on_the_results": {"notes": ["The free electrons' plasma energy is 3.11 eV (3.3 along a, 3.3 along b and 2.6 along c). The plasmon is given for light polarised along a, where the crystal conducts best. That polarisation's ε₁ first rises through zero at 1.14 eV, but with an ε₂ of 28 that is too damped to count as a plasmon. The lowest zero that is sharp, or has little loss, is the plasmon at 11.81 eV.", "For light polarised along a, the ε₂ of the transitions between bands is already over 1 at 0.3 eV, the lowest energy that is looked at, so no onset is given. A clear window, in which it stays under 1 just above the plasmon, is looked for only where the plasmon lies under 5 eV.", "At 633 nm, depending on the polarisation, it reflects 59% along a, 60% along b and 56% along c, a contrast of 4 points.", "The absorption of a small sphere of it in water has no strong, clear peak between 0.5 and 5 eV, but rises to 64 μm² per μm³ by 5 eV. The sphere's plasmon needs ε₁ near −3.5 and a small ε₂.", "From 4.33 eV to 5.35 eV, ε₁ is negative for one polarisation and positive for another, and that is the widest of several such stretches. But to count as hyperbolic it has to be larger in size than ε₂ in both, and no such range is 0.05 eV wide. Within that stretch it comes nearest at 4.72 eV, where ε is −2.9 + 7.8i along a, −2.1 + 7.8i along b and 1.6 + 6.3i along c.", "The remaining notes are on the crystal's structure and ground state.", "The crystal's relaxation moved far from the starting structure."]}, "run_times": {"this_property": ["r²SCAN single point with independent-particle optics (12 atoms, 162 k-points, 243 bands, k·p interpolation between the k-points): 5.9 min on 4 vCPUs (AMD EPYC)."]}}